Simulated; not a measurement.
{"formula": "La6Ga2Sn", "space_group": "Immm", "property": "magnetic ordering temperature, exchange couplings and magnons", "method": {"name": "r²SCAN linear response, with a classical Monte Carlo", "program": "The DFT code and UppASD 6.0.2"}, "notes": ["The spins are turned slightly, with all the electrons free to relax, and the energy is mapped on E = −Σ J e·e over pairs of unit vectors, so a positive J favours parallel spins.", "The response is on a k-mesh of 192 points, with 192 empty bands and a smearing of 0.1 eV.", "The model leaves out anisotropy, which can hold a collinear order against a small gain.", "The Curie–Weiss temperature is much rougher than an ordering temperature, and can have the wrong sign where couplings compete.", "A coupling's neighbours are the number of such pairs that an atom of its first site has, on average.", "An element's sites are numbered as they come in the structure.", "The values leave out spin–orbit coupling."], "caution": "Some of these results are doubtful; see the notes after them.", "values": {"curie_temperature_K": null, "mean_field_temperature_K": null, "curie_weiss_temperature_K": 10, "model_keeps_the_order": false, "magnon_bandwidth_meV": null, "mean_spins_with_what_they_induce_μB": {"La1": 0.08, "La2": 0.14, "La3": 0.1, "Sn1": 0.04}, "chief_couplings": [{"pair": "La2–Sn1", "distance_Å": 3.54, "neighbours": 1, "spins": "opposed", "J_meV": -0.5}, {"pair": "La1–Sn1", "distance_Å": 3.63, "neighbours": 1, "spins": "opposed", "J_meV": -0.33}, {"pair": "La1–La2", "distance_Å": 3.78, "neighbours": 2, "spins": "parallel", "J_meV": 0.51}, {"pair": "La1–La2", "distance_Å": 3.82, "neighbours": 2, "spins": "parallel", "J_meV": -0.01}, {"pair": "La3–La3", "distance_Å": 3.79, "neighbours": 1, "spins": "parallel", "J_meV": 0.2}, {"pair": "La1–La3", "distance_Å": 3.82, "neighbours": 2, "spins": "parallel", "J_meV": 0.14}, {"pair": "La1–La3", "distance_Å": 3.9, "neighbours": 2, "spins": "parallel", "J_meV": 0.22}, {"pair": "La2–La2", "distance_Å": 3.88, "neighbours": 1, "spins": "parallel", "J_meV": 1.23}, {"pair": "La2–La2", "distance_Å": 4.17, "neighbours": 1, "spins": "parallel", "J_meV": 0.6}, {"pair": "La2–La3", "distance_Å": 3.95, "neighbours": 2, "spins": "parallel", "J_meV": 0.39}]}, "structure": {"cell": {"a": 10.097, "b": 10.525, "c": 11.046}, "sites": [["La", "8l", 0, 0.2979, 0.2341], ["La", "8m", 0.2067, 0, 0.1754], ["La", "8n", 0.2775, 0.3198, 0], ["Ga", "4g", 0, 0.1297, 0], ["Ga", "4i", 0, 0, 0.3831], ["Sn", "2b", 0, 0.5, 0.5], ["Sn", "2d", 0.5, 0, 0.5]], "relaxed_in": "r²SCAN", "starting_structure": "a calculated one from the Alexandria database"}, "ground_state": {"method": "r²SCAN", "program": "dft", "energy_above_hull_meV_per_atom": 55, "magnetic_order": "ferromagnetic", "kind_of_order_is_decided_in_this_method": false}, "notes_on_the_results": {"notes": ["No d or f shell in it has a moment of over 0.25 μB, so the model takes the atoms with the largest moments for its spins. Such moments needn't act as rigid spins, so its temperatures may be far off.", "In this calculation it is a metal.", "All of one atom's couplings add up to: La1 +1.64, La2 +4.74, La3 +2.51, Sn1 +5.26 meV. In such a sum each counts as positive where it favours this order. The model fades them out between 7 and 14 Å, and each sum is of the faded ones, though the chief couplings are given whole. Couplings that aren't listed change these sums markedly. In the model, parallel spins lie 0.81 meV per spin above this order, with the structure held.", "Cooled in UppASD, the model ends in a spiral or canted state, 0.08 meV per spin below this order. That gain is 4.8% of the cooled state's energy. In that state the La1–La3 pairs at 3.82 Å that are parallel in this order have a mean cosine of −0.09, and the La1–La1 pairs at 5.16 Å that are parallel in this order have a mean cosine of −0.45.", "In a classical Monte Carlo (UppASD) the cooled state orders at 4.0 K, against 15 K in mean field. Since that state isn't the collinear order that was calculated, neither of its temperatures is given as a value. Couplings from small turns may not hold so far from the calculated order, so they suggest only that turning some spins would lower it. Moments this small change their size as they turn, which the model leaves out, so the temperatures may be wrong by a factor of two or more. In a ferrimagnet the Curie–Weiss temperature describes only the susceptibility far above the transition, and says little about the transition itself.", "The remaining notes are on the crystal's structure and ground state.", "The magnetic order is undecided, since the lowest states are too close to rank with confidence. DFT often gives a metal weak moments that the real one lacks, so this one's may not be real."]}, "run_times": {"this_property": ["r²SCAN single point (18 atoms, 3×3×3 k-mesh, spin-polarised, light settings): 79 s on 4 vCPUs (Intel Xeon).", "r²SCAN single point with exchange couplings (18 atoms, 192 k-points, spin-polarised): 3.5 h on 16 vCPUs (Intel Xeon).", "UppASD, classical Heisenberg Monte Carlo temperature scan with the model's ground state (13 spins and 1,639 couplings per cell, supercells of some thousands of spins): 51 s on 16 vCPUs (AMD EPYC).", "Together these used 56 vCPU-hours."]}}